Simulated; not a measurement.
{"formula": "ZrCoRu2B", "space_group": "P4/mmm", "property": "barrier to an atom's migration", "of": {"atom": "Ru", "mechanism": "vacancy", "path": "the easiest"}, "method": {"name": "r²SCAN in a supercell, on paths from nudged elastic bands in the learned potential PET-OMat", "program": "The DFT code, with UPET 0.3.1 and ASE 3.30 for the paths", "known_error": ""}, "notes": ["The barrier is the least energy, above the lowest form of one isolated vacancy, at which the hops that were found join into an endless path. The energy to make the vacancy, its binding to other defects, and zero-point motion are left out.", "The supercell has 80 atoms and repeats every 11.3 Å, with the crystal's lattice held. The vacancy is neutral, since the crystal is a metal.", "The potential's own figures and the size corrections come from structures that the learned potential PET-OMat relaxed and DFT didn't. The potential was trained on PBE.", "Only hops between Ru's own sites were tried, though in an alloy a path through another element's may be lower.", "Each energy has its own size correction, for the strain between the defect and its periodic copies, which the potential finds in a cell of 320 atoms.", "PET-OMat takes no spins as input, and learned mostly from parallel ones.", "The search follows a limited number of forms and hops, and can miss a lower path.", "Fixed settings of the search for hops, unless a run says otherwise: BFGS relaxes the defect's forms to 0.015 eV/Å or for 150 steps, whichever comes first. Each hop is first relaxed halfway along, in up to 5 of the roomiest ways past the atoms in between. Only hops that may bear on a barrier, and a few more, get a band, by one of those ways. Another way gets one only if its middle lies below that band's top, so a lower way can be missed. A band starts with 5 to 9 images between its ends, and has springs of 1 eV/Å² and the improved tangent. FIRE moves it to 0.3 eV/Å or for 25 steps, and then, with its top image climbing and looser limits for the others, to 0.04 eV/Å or for 80 steps. A band that passes a resting place is split there. A top image that hasn't settled is then moved on its own, by BFGS. A hop is given up if its ends relax to other places, if over 0.12 eV/Å is left on its top image, or if an atom jumps over 2.2 Å between images. In a larger cell BFGS relaxes each form and saddle to 0.01 eV/Å or for 110 steps, with a saddle kept from moving along its unstable mode, or along its band if none is found. It counts as lost there if its fastest atom's distance to one of its 4 nearest neighbours changes by over 0.3 Å. Any band still running 120 minutes into the search is stopped, and so is any relaxation at 180 minutes.", "Fixed settings of the denser bands in PET-OMat: up to 12 hops that still have no saddle, and may decide the easiest path or the barrier that was asked for, get such bands from two starts, and keep the lower. Those have 7 to 35 images between their ends, whatever number the run has set, and springs of 5 eV/Å². FIRE moves them whole for up to 250 steps, and only then do their top images climb, by BFGS. They are given up 220 minutes into the search, and in this potential the search's other two limits on time are 180 minutes longer than usual.", "Fixed settings of DFT's correction of a hop: it takes up to 10 quasi-Newton steps, which start from the potential's force constants and move no atom over 0.2 Å. They end once the next is predicted to change the energy by under 0.02 eV, or 0.06 after the last that is allowed, and that change is added. A saddle whose first forces reach 0.15 eV/Å (rms) is also tested by a step off it, if any step is left.", "The remaining notes are on the crystal's structure and ground state.", "r²SCAN puts the magnetic metals Cr, Fe and Co too low in energy beside many of their compounds, so one that has been made can seem unstable, most of all where that element is among its competing phases.", "r²SCAN can give a metal moments that are too large, or that the real one lacks, and can choose the wrong order."], "values": {"barrier_eV": 3.26, "path_crosses_the_crystal": "in the ab plane", "hops_calculated_in_DFT": [{"between": "two Ru sites", "length_Å": 2.92, "direction": "along ⟨110⟩", "saddle_above_the_lowest_form_eV": 3.26}], "neighbours_of_the_moving_atom": {"at_the_limiting_saddle": "1 B at 1.98 Å, 2 more B at 2.40 Å and 2 Zr at 2.50 Å", "nearest_other_atom_there": "Co at 2.74 Å", "nearest_B_there_had_they_not_moved": "1.87 Å", "nearest_B_when_it_is_on_its_lattice_site": "2 at 2.06 Å"}, "size_correction_in_the_barrier_eV": 0.16, "by_the_learned_potential_alone": {"barrier_eV": 3.0, "energies_along_the_limiting_hop_without_size_correction_eV": [0.0, 0.83, 1.96, 2.84, 2.1, 0.85, 0.0], "limiting_hop_bows_by_Å": 0.4}}, "structure": {"cell": {"a": 4.127, "c": 3.865}, "sites": [["Zr", "1a", 0, 0, 0], ["Co", "1c", 0.5, 0.5, 0], ["Ru", "2e", 0, 0.5, 0.5], ["B", "1d", 0.5, 0.5, 0.5]], "relaxed_in": "r²SCAN", "starting_structure": "a calculated one from the Alexandria database"}, "ground_state": {"method": "r²SCAN", "program": "dft", "energy_above_hull_meV_per_atom": 49, "magnetic_order": "antiferromagnetic"}, "notes_on_the_results": {"notes": ["The supercell's net moment is 0.0 μB with the vacancy at rest, and 1.6 at the saddle. Each was started from one pattern of spins, and other states of the spins or orbitals, which weren't searched, could shift the barrier.", "On the potential's vacancy and saddle, r²SCAN found forces of 0.12 eV/Å (rms). Relaxing them in r²SCAN moved atoms by up to 0.10 Å. That took 1 step for the vacancy and 1 step for the saddle.", "Of 5 candidate hops, the potential has a finished band for 1. The search dropped 3 of the 5 beforehand, for lying over about 5 eV halfway or for sliding to another resting place. Those with no finished band include one of 3.86 Å along c, whose roughly relaxed middle lies at 3.75 eV.", "No barrier is given for all three directions, since the lowest path that was found between Ru's own sites needs a hop of 3.86 Å, while Co's lie 2.83 Å from them, so that a cycle of jumps through those, which isn't tried, may be lower.", "In the supercell the potential has 2.84 eV for the saddle that limits its own easiest path, and on the same structures, with no atom moved, a second potential, MACE-MPA-0, has 2.25 eV."]}, "run_times": {"this_property": ["The learned potential PET-OMat, relaxations and nudged elastic bands for a vacancy's hops, then single points of the smaller cell in MACE-MPA-0 (79 atoms, at least 1 path, minima and saddles relaxed again with 319 atoms): 2.9 min on 16 vCPUs (Intel Xeon).", "The learned potential PET-OMat, finite-difference Hessian to precondition DFT's steps, 2 runs (79 atoms): 69 to 71 s each on 4 vCPUs (AMD EPYC).", "r²SCAN single point, 4 runs (79 atoms, 75 k-points, spin-polarised): 2.8 to 4.5 min each on 16 vCPUs (AMD EPYC), summing to 14 min.", "Together these used 4.8 vCPU-hours."]}}